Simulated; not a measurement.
{"formula": "La2O3", "space_group": "P-3m1", "property": "quasiparticle band gap", "method": {"name": "G₀W₀ from r²SCAN with the DFT code's correction for the incomplete basis and the self-energy's off-diagonal terms, without phonons or spin–orbit coupling, but for the values that name the coupling", "program": "The DFT code, with the basis correction and the off-diagonal terms from", "known_error": "In our tests on 3 compounds of La or Th, G₀W₀ from r²SCAN with the basis correction and the off-diagonal terms missed 3 measured band gaps by 0.4 eV on average (by 7% in the median) and by 0.6 at worst, and was always too wide. Spin–orbit coupling was included in those tests."}, "notes": ["For the gap with spin–orbit coupling, each band edge is moved as the coupling moves it in r²SCAN.", "Excitons absorb light below this gap: by some tens of meV in a covalent semiconductor, by up to several tenths of an eV in an oxide, and by 1 to 4 eV where molecular ions or separate groups, such as NO₂⁻ or VO₄³⁻, hold them."], "structure": {"cell": {"a": 3.935, "c": 6.126}, "sites": [["La", "2d", "1/3", "2/3", 0.2461], ["O", "1a", 0, 0, 0], ["O", "2d", "1/3", "2/3", 0.6461]], "relaxed_in": "r²SCAN", "starting_structure": "a calculated one from the Materials Project"}, "values": {"band_gap_eV": 5.58, "gap_type": "indirect", "valence_top_at": "L", "conduction_bottom_at": "K", "least_direct_gap_eV": 5.77, "least_direct_gap_at": "K", "numerical_error_eV": 0.26, "quasiparticle_weight_at_valence_top": 0.76, "quasiparticle_weight_at_conduction_bottom": 0.82, "gap_between_the_same_states_in_r²SCAN_eV": 4.23, "gap_between_the_same_states_with_bare_exchange_eV": 13.9, "band_gap_with_spin_orbit_eV": 5.57, "least_direct_gap_with_spin_orbit_eV": 5.76}, "measured": ["The measured band gap is 5.5 eV, at an unstated temperature, by optical measurements, taken here to be of the form with space group P-3m1 (quoted by Gillen et al., arXiv:1208.0503, 2012).", "A measured gap includes the effects of vibrations and of spin–orbit coupling, which usually narrow it, and an optical one is lower again by the exciton's binding. Where the gap is indirect, a value that isn't said to be direct or indirect may be the lowest direct gap.", "Measured: band gap 5.5 eV (optical edge).", "Measured: band gap 5.4 eV.", "Measured on La2O3 (C-form, Ia-3): optical gap 5.6 eV (film, onset of strong absorption, UV absorption edge)."], "ground_state": {"method": "r²SCAN", "program": "dft", "energy_above_hull_meV_per_atom": 0, "band_gap_eV": 4.23, "magnetic_order": "none"}, "notes_on_the_results": {"notes": ["On 144 k-points, with the screening and the empty bands cut off at 100 eV, G₀W₀'s gap is an unconverged 5.37 eV between the two states that form the edges with the basis correction, but before the bands mix. Extrapolating the mesh, from 48 and 144 points, changes that by 0.00 eV. The DFT code's own correction for the incomplete basis, taken from two further runs on that finer mesh, one without it and one with it and with the program's own choice of bands and screening cutoff, changes it by +0.34 eV. The self-energy's off-diagonal terms, which let the bands mix, are from one more run on that mesh, with more bands, and change the gap by −0.13 eV. The numerical error is about ±0.26 eV, mostly from the basis. The basis's share of that error isn't measured for this crystal, but is taken as 40% of the correction, and at least 0.25 eV. That of the mixing is taken as 1% of the gap.", "r²SCAN can mix the empty f levels of La with the d levels, which the off-diagonal terms can undo.", "The weights Z, the gaps between the same states and any remark on the bands' order are for the states before they mix.", "The compact f levels of La converge very slowly with the basis in GW, so where they form a band edge, the gap rests on the DFT code's correction for that basis, and may be off by a few tenths of an eV.", "Spin–orbit coupling changes r²SCAN's gap by under 0.02 eV.", "The quasiparticle equation is linearised, but for the off-diagonal terms' effect, which is the difference between its roots with and without them. The weights Z are from the runs without the basis correction.", "The DFT code gives the quasiparticle levels and their correction for the basis, and our own scripts extrapolate them in k-points and interpolate them onto a denser mesh of k-points."]}, "run_times": {"this_property": ["G₀W₀@r²SCAN quasiparticle energies with their ground state, 2 runs (5 atoms, 207 bands, 100 eV screening cutoff): 2.0 min (48 k-points) and 7.5 min (144 k-points) on 4 vCPUs (Intel Xeon).", "r²SCAN single point with band energies (5 atoms, 144 k-points, bands at 19 k-points): 3 s on 4 vCPUs (AMD EPYC).", "G₀W₀@r²SCAN quasiparticle energies without the basis correction, with their ground state (5 atoms, 144 k-points, 207 bands, 100 eV screening cutoff): 6.1 min on 4 vCPUs (Intel Xeon).", "G₀W₀@r²SCAN quasiparticle energies with the basis correction, with their ground state (5 atoms, 144 k-points, 166 bands, 100 eV screening cutoff): 5.9 min on 4 vCPUs (Intel Xeon).", "G₀W₀@r²SCAN quasiparticle energies with the basis correction and off-diagonal terms, with their ground state (5 atoms, 144 k-points, 204 bands, 100 eV screening cutoff): 5.4 min on 4 vCPUs (Intel Xeon).", "r²SCAN+SOC single point with band energies (5 atoms, 144 k-points, with a search for the band edges): 21 s on 16 vCPUs (Intel Xeon).", "Together these used 1.9 vCPU-hours."]}}